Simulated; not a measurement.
{"formula": "SrNiTeO6", "space_group": "P312", "property": "Raman spectrum", "method": {"name": "harmonic modes at Γ, from force constants and Born charges by perturbation theory in r²SCAN+U, and Raman tensors by perturbation theory in r²SCAN, with Placzek's formula for a powder's areas at 532 nm and 300 K, off resonance", "program": "The DFT code, with our own scripts for the modes, their symmetries and their areas", "known_error": "In our tests on 40 insulators, half of 110 measured Raman lines were met within 1.4%, and nine in ten within 7%; the line of largest area was the one that is measured strongest in 8 of 10 crystals (whose spectra we took from memory), and no efficiency was set against a measured one."}, "notes": ["Strongest means of largest area. Widths aren't calculated, and a narrow line may stand taller.", "Only a few kinds of bond are examined in naming a mode's motion, so it may also stretch others.", "Stability away from Γ wasn't calculated.", "The values leave out spin–orbit coupling.", "The remaining notes are on the crystal's structure and ground state.", "In a compound of low-spin Fe, Co or Ni without moments, the gap in r²SCAN+U can be too wide as well as too narrow."], "caution": "Some of these results are doubtful; see the notes after them.", "structure": {"cell": {"a": 5.012, "c": 5.459}, "sites": [["Sr", "1a", 0, 0, 0], ["Ni", "1d", "1/3", "2/3", 0.5], ["Te", "1f", "2/3", "1/3", 0.5], ["O", "6l", 0.0079, 0.3811, 0.6956]], "relaxed_in": "r²SCAN+U (U = 2.4 eV on Ni)", "starting_structure": "a calculated one from the Alexandria database"}, "values": {"lines_allowed_by_symmetry": 11, "strongest_line_cm-1": 608, "strongest_line_percent_of_area": 43, "strongest_line_efficiency_1e-9_per_cm_per_sr": 1600, "total_efficiency_1e-9_per_cm_per_sr": 3800, "lines": [{"frequency_cm-1": 125, "symmetry": "E", "area_percent_of_strongest": "<1", "kinetic_energy_and_motion": "Sr 76%"}, {"frequency_cm-1": 234, "symmetry": "E", "area_percent_of_strongest": 5, "kinetic_energy_and_motion": "O 97%"}, {"frequency_cm-1": 329, "symmetry": "E", "area_percent_of_strongest": "<1", "kinetic_energy_and_motion": "O 71%, Te 27%"}, {"frequency_cm-1": 333, "symmetry": "A1", "area_percent_of_strongest": 3, "kinetic_energy_and_motion": "O 100%"}, {"frequency_cm-1": 380, "symmetry": "E", "area_percent_of_strongest": 23, "kinetic_energy_and_motion": "O 42%, Ni 41%, Te 17%"}, {"frequency_cm-1": 527, "symmetry": "E", "area_percent_of_strongest": 3, "kinetic_energy_and_motion": "O 69%, Ni 31%; stretches Ni–O"}, {"frequency_cm-1": 540, "symmetry": "E", "area_percent_of_strongest": 75, "kinetic_energy_and_motion": "O 97%; stretches Ni–O"}, {"frequency_cm-1": 603, "symmetry": "E", "area_percent_of_strongest": 4, "kinetic_energy_and_motion": "O 95%; stretches Te–O"}, {"frequency_cm-1": 608, "symmetry": "A1", "area_percent_of_strongest": 100, "kinetic_energy_and_motion": "O 100%; stretches Ni–O"}, {"frequency_cm-1": 703, "symmetry": "E", "area_percent_of_strongest": 4, "kinetic_energy_and_motion": "O 94%; stretches Te–O"}, {"frequency_cm-1": 704, "symmetry": "A1", "area_percent_of_strongest": 15, "kinetic_energy_and_motion": "O 100%; stretches Te–O"}], "optical_modes_by_where_symmetry_allows_them": {"Raman": "3A1", "infrared": "5A2", "Raman and infrared": "8E"}, "mean_electronic_permittivity": 4.69}, "ground_state": {"method": "r²SCAN+U", "program": "dft", "energy_above_hull_meV_per_atom": 5, "magnetic_order": "none"}, "notes_on_the_results": {"notes": ["The line at 540 cm⁻¹ is 75% as strong as the strongest, so the calculation's error could make them change places.", "In the vibration at 608 cm⁻¹, with the largest move of an atom taken as 0.1 Å, the first-order changes of length include +0.10 Å for Ni–O (1.87 Å long), −0.04 Å for Te–O (1.93 Å long) and −0.05 Å for Sr–O (2.52 Å long).", "With a least direct gap of only 1.71 eV in r²SCAN, the Raman strengths are rough, and in our test a gap of 1.2 eV gave ZnO the wrong strongest line. They grow fast as a gap narrows, so any error in the gap shows in them, and a laser of 2.33 eV that is near the real gap, or above it, gives other strengths, by resonance.", "Polar modes are given at their transverse frequencies, with only the Raman area that is scattered within about 15 cm⁻¹ of those. Their longitudinal and oblique waves scatter at other frequencies, up to 718 cm⁻¹, and are left out of the lines, the total and the shares."]}, "run_times": {"this_property": ["r²SCAN+U DFPT Γ-point phonons, permittivity and Born charges with their ground state (9 atoms, 150 k-points, further k-points of its own for the field's response): 28 s on 16 vCPUs (AMD EPYC).", "r²SCAN DFPT Raman tensors and χ⁽²⁾ with their ground state (9 atoms, 5×5×5 k-mesh, further k-points of its own for the field's response): 39 s on 16 vCPUs (AMD EPYC).", "r²SCAN single point, 2 runs (9 atoms): 5 s (81 k-points) and 11 s (448 k-points) on 4 vCPUs (AMD EPYC).", "r²SCAN single point with band energies, 3 runs (9 atoms, 448 k-points): from 16 s (bands at 66 k-points) to 20 s (bands at 63 k-points) on 4 vCPUs, summing to 52 s.", "Together these used 22 vCPU-minutes."]}}